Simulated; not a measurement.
{"material": "amorphous SiO₂/largely crystalline HfO₂ with an oxide layer of 75% Al and 25% Ce", "family": "dipole layers between amorphous silica and largely crystalline hafnia", "design": {"dopant": "Al", "codopant": "Ce", "share": 25}, "added_cations_1e14_per_cm2": {"Al": 5.44, "Ce": 1.81}, "method": "Learned potentials made this structure. NEP89 quenched the two films, and PET-MAD relaxed them, and then, with every mass set to 25 u, melted the middle of the stack at 5000 K, held it at 3200 K for 4.5 ps, cooled it to 1400 K in 9 ps and then to 100 K, and relaxed it. r²SCAN at 500 eV (PAW, Γ point, dipole correction) then relaxed it for up to 12 steps, towards 0.12 eV/Å. Atoms tagged 0 stayed where the potentials put them, and those tagged 2 moved as one body. The undoped stacks' and crystalline oxides' values were calculated beforehand in the DFT code, with the same PAW files. A threshold shift is the vacuum step of a blank, which is the same stack with a layer of HfO₂, less this stack's.", "check_against_measurements": "This method missed its check: for six elements, differences between mean shifts were 0.32 V off, where 0.25 was allowed and predicting no change gives 0.44. That supports a large change's direction, and not its size. The other quantities are unchecked. Measured with Al alone, in other stacks: +40 mV for each 10¹⁴/cm² (Suarez-Segovia et al., IEEE Electron Device Letters), and +0.12 V for 0.56 nm of its oxide (Zheng et al., IEEE Transactions on Electron Devices, 2022). No measured shift was compared for Ce.", "limits": "There is no silicon channel, gate metal or fixed charge, and the layer was put at the interface by hand. The potentials have no explicit long-range electrostatics. PET-MAD's energies favour large dipoles more than r²SCAN's do, so it probably exaggerates differences between layers. The slab's free faces can set its gap. The melt's height is fixed by an assumed volume for each oxide, which the added thickness mostly repeats.", "note": "This is one small glass. Its step scatters from glass to glass by 0.6 to 1.2 V, depending on the layer, so only the mean of many is a prediction. A state's shares are as the DFT code divides it among the atoms, and another division would give other shares.", "zero_of_the_shifts": "The blank only adds HfO₂ to HfO₂, which should shift nothing, yet its vacuum step lies 0.26 ± 0.05 V from that of the stack with no layer, for an unknown cause. So the zero of these shifts is unsure by about that much, and those from the blank were mostly more negative than the measured ones. This layer's mean shift is negative from the blank and positive from the stack with no layer, so the calculation doesn't show which way it moves a threshold.", "threshold_shift_of_all_cells_V": {"mean": -0.021, "standard_error": 0.073, "cells": 122, "mean_from_the_stack_with_no_layer": 0.248}, "r2SCAN": {"vacuum_step_hafnia_less_silica_eV": -2.276, "slab_gap_eV": 0.845, "highest_filled_state_shares": {"O": 0.94, "Si": 0.06, "Hf": 0.0, "Ce": 0.0, "Al": 0.0}, "lowest_empty_state_shares": {"O": 0.02, "Si": 0.0, "Hf": 0.0, "Ce": 0.98, "Al": 0.0}, "threshold_shift_V": 0.637, "largest_force_left_eV_per_angstrom": 0.105, "dopants": {"Al": {"effective_coordination_number": 4.08, "oxygen_bond_angstrom": 1.783, "share_of_its_oxygens_on_Si": 0.4, "share_of_its_oxygens_on_Hf": 0.6}, "Ce": {"effective_coordination_number": 4.09, "oxygen_bond_angstrom": 2.153, "share_of_its_oxygens_on_Si": 0.78, "share_of_its_oxygens_on_Hf": 0.22}}, "Si_O_Si_bridges": 40, "oxygens_on_one_Si": 16, "O_O_bonds": 0}, "HSE06_on_that_structure": {"vacuum_step_hafnia_less_silica_eV": -2.432, "slab_gap_eV": 2.384}, "structure_from_the_learned_potentials": {"cell_angstrom": [10.5, 10.5, 29.0], "elements": "O O Si O Si O Si O O O O Si O Si O O Si O O O O O O Si O O O O Si O O O Si Si Si O O Si O O Si O Si O O Si Si O O Si O Si Si O Si Si O O O O O O O O O O O Si O O Si Si O O Hf Hf O O O Hf Hf O O O O Hf Hf O Hf O Hf Hf O O O O O O O Hf Hf O O O O O O O O O Hf Hf O O O Hf Hf O O Hf O Hf O O O O Hf O Hf Hf O Hf Hf O O O O O Hf O Hf O O O Ce Al Al O Al O O O O O Al Al O O Al O O O O Ce O", "tags": "000011001110110101010000001100001000010110110011101011110100011001001010111221221112122122212111212211112111122112121222212221112221122212121221111111111111111111111", "positions_angstrom": [[2.664, 7.051, 7.714], [5.564, 3.476, 8.185], [6.219, 0.589, 7.215], [2.446, 10.055, 9.125], [4.094, 3.259, 14.169], [6.418, 9.98, 10.335], [6.163, 3.412, 6.685], [1.375, 8.033, 5.681], [2.535, 10.188, 16.321], [6.46, 6.922, 10.229], [0.08, 5.529, 12.129], [8.824, 4.387, 7.503], [4.778, 5.776, 11.803], [4.702, 4.2, 11.928], [7.292, 1.156, 8.328], [9.383, 0.24, 13.371], [5.41, 6.345, 6.192], [3.924, 7.295, 9.948], [6.736, 7.254, 5.882], [8.119, 5.818, 13.003], [0.376, 8.959, 7.933], [8.032, 5.595, 8.183], [9.531, 3.603, 8.743], [0.558, 3.048, 8.765], [3.46, 4.846, 8.764], [6.916, 9.828, 6.481], [5.571, 3.777, 13.241], [8.579, 1.155, 10.74], [0.179, 8.973, 6.334], [4.008, 6.889, 5.497], [3.392, 2.081, 8.786], [5.607, 4.732, 5.868], [9.017, 10.384, 14.947], [7.649, 8.38, 6.673], [3.836, 6.4, 8.641], [9.908, 4.815, 6.362], [5.872, 1.86, 6.218], [0.48, 8.538, 11.614], [5.21, 6.528, 7.79], [1.171, 7.805, 10.262], [8.666, 1.369, 12.405], [7.77, 8.082, 8.283], [5.098, 7.183, 11.044], [8.877, 6.361, 10.349], [9.162, 8.438, 6.035], [3.307, 0.58, 8.163], [7.758, 6.772, 9.27], [9.55, 7.97, 12.125], [1.414, 8.424, 12.902], [0.934, 4.253, 6.257], [7.729, 0.773, 15.38], [4.21, 3.451, 9.049], [7.395, 0.542, 9.853], [3.511, 8.395, 14.499], [1.094, 9.2, 9.384], [4.996, 8.45, 13.749], [0.987, 2.714, 5.635], [4.827, 3.41, 10.554], [1.383, 4.032, 7.786], [1.86, 5.415, 5.624], [4.829, 0.07, 7.911], [1.104, 3.107, 10.288], [0.325, 9.928, 10.687], [2.594, 0.757, 6.708], [7.766, 3.491, 6.703], [7.133, 1.532, 12.837], [0.278, 0.039, 5.828], [2.464, 6.873, 6.094], [4.907, 8.342, 12.128], [0.528, 1.597, 8.017], [9.19, 6.397, 11.946], [1.073, 1.298, 6.487], [4.35, 4.379, 15.348], [7.002, 9.012, 17.825], [8.77, 5.35, 19.429], [2.486, 8.756, 23.082], [1.016, 8.76, 21.688], [3.333, 3.629, 12.659], [8.987, 8.768, 21.481], [2.488, 1.755, 23.081], [8.666, 8.656, 19.41], [7.136, 6.74, 16.531], [7.492, 6.893, 19.296], [1.34, 0.008, 23.502], [5.745, 7.094, 14.215], [2.487, 5.253, 23.079], [10.404, 3.506, 21.966], [2.323, 3.567, 19.556], [7.741, 5.258, 23.066], [3.785, 7.005, 23.452], [5.15, 7.007, 21.976], [3.486, 1.836, 19.389], [3.784, 0.006, 23.457], [7.67, 3.679, 19.151], [9.51, 8.117, 17.606], [2.147, 5.05, 17.364], [8.987, 1.757, 21.484], [4.888, 1.833, 14.696], [1.019, 5.255, 21.683], [5.148, 0.007, 21.978], [3.595, 5.227, 19.369], [1.971, 1.948, 17.549], [4.885, 0.065, 19.77], [2.202, 5.751, 14.334], [3.733, 8.761, 21.496], [1.593, 7.599, 16.034], [10.098, 7.042, 19.854], [4.884, 3.403, 19.856], [10.004, 1.988, 17.91], [6.262, 8.758, 21.683], [5.151, 3.506, 21.976], [0.782, 3.571, 18.214], [10.128, 3.561, 19.899], [6.265, 1.755, 21.689], [5.18, 5.172, 18.092], [10.406, 7.007, 21.965], [3.159, 8.844, 19.457], [9.038, 7.01, 23.434], [6.594, 0.005, 23.5], [7.74, 8.758, 23.068], [8.99, 5.259, 21.481], [5.655, 7.178, 17.889], [1.34, 3.507, 23.503], [9.036, 0.01, 23.444], [3.736, 1.754, 21.495], [6.999, 1.468, 18.151], [0.757, 0.197, 17.715], [10.038, 10.435, 19.488], [7.742, 1.756, 23.072], [10.402, 0.01, 21.969], [3.785, 3.502, 23.452], [3.323, 1.433, 16.065], [8.659, 1.693, 19.367], [6.265, 5.258, 21.682], [6.595, 3.51, 23.497], [1.343, 7.004, 23.497], [4.766, 7.101, 19.803], [9.035, 3.508, 23.437], [0.818, 6.972, 17.86], [3.736, 5.253, 21.495], [6.151, 3.344, 17.833], [1.018, 1.758, 21.687], [6.596, 7.009, 23.495], [7.62, 10.374, 19.913], [6.759, 5.354, 14.65], [6.32, 10.444, 18.719], [3.21, 8.495, 16.317], [2.302, 6.822, 19.321], [8.106, 8.192, 16.527], [10.072, 5.238, 17.862], [4.056, 6.861, 16.558], [4.533, 1.996, 17.595], [7.008, 3.903, 16.173], [2.322, 0.226, 19.511], [3.084, 5.513, 15.853], [1.952, 7.462, 14.209], [1.458, 8.841, 18.294], [8.582, 8.82, 15.036], [6.39, 0.878, 14.26], [2.571, 2.657, 14.731], [9.644, 2.669, 12.59], [10.25, 0.07, 16.021], [4.303, 8.888, 17.793], [0.921, 3.692, 12.35], [5.63, 9.815, 14.242]]}, "structure_after_r2SCAN": {"cell_angstrom": [10.5, 10.5, 29.0], "elements": "O O Si O Si O Si O O O O Si O Si O O Si O O O O O O Si O O O O Si O O O Si Si Si O O Si O O Si O Si O O Si Si O O Si O Si Si O Si Si O O O O O O O O O O O Si O O Si Si O O Hf Hf O O O Hf Hf O O O O Hf Hf O Hf O Hf Hf O O O O O O O Hf Hf O O O O O O O O O Hf Hf O O O Hf Hf O O Hf O Hf O O O O Hf O Hf Hf O Hf Hf O O O O O Hf O Hf O O O Ce Al Al O Al O O O O O Al Al O O Al O O O O Ce O", "tags": "000011001110110101010000001100001000010110110011101011110100011001001010111221221112122122212111212211112111122112121222212221112221122212121221111111111111111111111", "positions_angstrom": [[2.664, 7.051, 7.714], [5.564, 3.476, 8.185], [6.219, 0.589, 7.215], [2.446, 10.055, 9.125], [4.121, 3.332, 14.096], [6.629, 9.912, 10.35], [6.163, 3.412, 6.685], [1.375, 8.033, 5.681], [2.531, 10.249, 16.198], [6.484, 6.904, 10.227], [0.091, 5.627, 12.147], [8.824, 4.387, 7.503], [4.779, 5.843, 11.799], [4.74, 4.267, 11.883], [7.292, 1.156, 8.328], [9.419, 0.332, 13.255], [5.41, 6.345, 6.192], [3.932, 7.32, 9.932], [6.736, 7.254, 5.882], [8.103, 5.87, 12.917], [0.376, 8.959, 7.933], [8.032, 5.595, 8.183], [9.531, 3.603, 8.743], [0.558, 3.048, 8.765], [3.46, 4.846, 8.764], [6.916, 9.828, 6.481], [5.608, 3.84, 13.186], [8.638, 1.284, 10.679], [0.179, 8.973, 6.334], [4.008, 6.889, 5.497], [3.392, 2.081, 8.786], [5.607, 4.732, 5.868], [9.035, 10.462, 14.822], [7.649, 8.38, 6.673], [3.836, 6.4, 8.641], [9.908, 4.815, 6.362], [5.872, 1.86, 6.218], [0.442, 8.617, 11.585], [5.21, 6.528, 7.79], [1.163, 7.843, 10.276], [8.693, 1.487, 12.333], [7.77, 8.082, 8.283], [5.123, 7.23, 11.009], [8.928, 6.405, 10.306], [9.162, 8.438, 6.035], [3.307, 0.58, 8.163], [7.772, 6.777, 9.253], [9.517, 8.041, 12.099], [1.374, 8.556, 12.876], [0.934, 4.253, 6.257], [7.755, 0.855, 15.259], [4.21, 3.451, 9.049], [7.488, 0.552, 9.834], [3.518, 8.448, 14.394], [1.088, 9.217, 9.369], [5.014, 8.542, 13.674], [0.987, 2.714, 5.635], [4.856, 3.439, 10.538], [1.383, 4.032, 7.786], [1.86, 5.415, 5.624], [4.829, 0.07, 7.911], [1.116, 3.122, 10.29], [0.283, 9.974, 10.628], [2.594, 0.757, 6.708], [7.766, 3.491, 6.703], [7.149, 1.615, 12.738], [0.278, 0.039, 5.828], [2.464, 6.873, 6.094], [4.937, 8.422, 12.059], [0.528, 1.597, 8.017], [9.198, 6.466, 11.9], [1.073, 1.298, 6.487], [4.368, 4.449, 15.275], [7.022, 9.102, 17.69], [8.775, 5.434, 19.283], [2.496, 8.842, 22.935], [1.026, 8.844, 21.541], [3.364, 3.706, 12.598], [8.996, 8.853, 21.334], [2.498, 1.84, 22.934], [8.677, 8.748, 19.27], [7.18, 6.811, 16.43], [7.502, 6.978, 19.174], [1.35, 0.093, 23.356], [5.788, 7.22, 14.176], [2.497, 5.338, 22.932], [10.414, 3.591, 21.819], [2.334, 3.647, 19.418], [7.751, 5.343, 22.919], [3.795, 7.09, 23.305], [5.16, 7.092, 21.829], [3.494, 1.912, 19.25], [3.794, 0.091, 23.31], [7.682, 3.758, 19.035], [9.525, 8.208, 17.465], [2.168, 5.127, 17.248], [8.997, 1.842, 21.337], [4.91, 1.916, 14.604], [1.029, 5.34, 21.536], [5.158, 0.092, 21.832], [3.604, 5.308, 19.219], [1.995, 2.031, 17.407], [4.909, 0.147, 19.636], [2.217, 5.817, 14.232], [3.742, 8.846, 21.349], [1.596, 7.673, 15.92], [10.108, 7.124, 19.71], [4.895, 3.479, 19.713], [10.03, 2.065, 17.777], [6.272, 8.843, 21.536], [5.161, 3.591, 21.829], [0.796, 3.652, 18.076], [10.143, 3.65, 19.754], [6.274, 1.84, 21.542], [5.218, 5.254, 17.976], [10.416, 7.092, 21.818], [3.178, 8.918, 19.317], [9.047, 7.095, 23.287], [6.604, 0.09, 23.354], [7.749, 8.843, 22.921], [9.0, 5.344, 21.334], [5.678, 7.258, 17.758], [1.35, 3.592, 23.356], [9.046, 0.095, 23.297], [3.746, 1.839, 21.348], [7.032, 1.549, 18.021], [0.775, 0.272, 17.574], [10.052, 10.512, 19.346], [7.752, 1.841, 22.925], [10.412, 0.095, 21.822], [3.794, 3.587, 23.305], [3.343, 1.478, 15.946], [8.678, 1.779, 19.226], [6.274, 5.343, 21.535], [6.605, 3.595, 23.35], [1.353, 7.089, 23.35], [4.775, 7.195, 19.66], [9.045, 3.594, 23.29], [0.825, 7.054, 17.742], [3.746, 5.338, 21.348], [6.159, 3.412, 17.722], [1.028, 1.843, 21.54], [6.606, 7.094, 23.348], [7.63, 10.456, 19.785], [6.769, 5.43, 14.571], [6.339, 10.534, 18.584], [3.215, 8.563, 16.206], [2.315, 6.898, 19.195], [8.116, 8.285, 16.393], [10.081, 5.318, 17.718], [4.05, 6.927, 16.47], [4.562, 2.037, 17.468], [7.058, 3.965, 16.099], [2.34, 0.305, 19.374], [3.099, 5.583, 15.747], [1.947, 7.53, 14.11], [1.477, 8.916, 18.169], [8.592, 8.904, 14.897], [6.405, 0.963, 14.159], [2.583, 2.727, 14.638], [9.658, 2.791, 12.584], [10.27, 0.148, 15.886], [4.327, 8.984, 17.65], [0.962, 3.792, 12.329], [5.601, 9.922, 14.193]]}, "run_times": ["melt and quench of 2 cells with the learned potential PET-MAD, 64 runs (165 atoms): 2,062 to 5,563 s each on 4 vCPUs (AMD EPYC, Intel Xeon).", "r²SCAN relaxation, 128 runs (165 atoms): 349 to 7,947 s each on 16 vCPUs (AMD EPYC, Intel Xeon).", "HSE06 single point, 4 runs (165 atoms): 695 to 924 s each on 16 vCPUs (AMD EPYC)."]}